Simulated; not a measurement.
{"formula": "Sr3BiN", "space_group": "Pm-3m", "property": "refractive index and optical absorption", "method": {"name": "r²SCAN with spin–orbit coupling, by independent particles, with the shift that would give HSE06's gap without the coupling, and without excitons, local fields or phonons", "program": "dft", "known_error": "In our tests it missed 15 measured gaps of compounds of Tl, Pb or Bi by 0.4 eV on average, mostly too low, and eight refractive indices were 4% too high."}, "notes": ["Each transition is smeared by 0.1 eV, which limits how well an onset is placed.", "The remaining notes are on the crystal's structure and ground state.", "The ground state's two gaps alone don't show whether spin–orbit coupling has inverted the bands.", "Without spin–orbit coupling, the gap in r²SCAN+rVV10 of a compound of Pb, Bi or Po can be far wider than the real one, as it is in PbTe and Bi₂Te₃.", "With spin–orbit coupling a gap in r²SCAN+rVV10 is usually too narrow, unless the bands are inverted, so it needn't be nearer the real one than the gap without."], "caution": "Some of these results are doubtful; see the notes after them.", "structure": {"cell": {"a": 5.199}, "sites": [["Sr", "3c", 0, 0.5, 0.5], ["Bi", "1a", 0, 0, 0], ["N", "1b", 0.5, 0.5, 0.5]], "relaxed_in": "r²SCAN+rVV10", "starting_structure": "a calculated one from the Materials Project"}, "values": {"refractive_index_at_long_wavelengths": 3.02, "electronic_permittivity": 9.14, "refractive_index_at_589_nm": 3.27, "abbe_number": null, "onset_of_direct_absorption_at_1_per_μm_eV": 0.75, "onset_above_band_gap_eV": 0.04, "onset_of_direct_absorption_at_10_per_μm_eV": 1.84, "direct_absorption_at_589_nm_per_μm": 15, "efficiency_of_an_ideal_solar_cell_0.5_μm_thick_by_direct_absorption_percent": 22.7}, "measured": ["The measured optical gap is 0.89 eV, at an unstated temperature, by diffuse reflectance, on a powder, taken here to be of the form with space group Pm-3m (Gäbler et al., Zeitschrift für anorganische und allgemeine Chemie, 2004).", "A measured optical gap includes the effect of vibrations, which usually narrow it, by as much as 1 eV in the widest gaps. The exciton's binding lowers it too, and only some calculations include that. It can lie above a calculated one where the gap is indirect or forbidden, or where it is read from a Tauc plot, which depends on the kind of transition that is assumed."], "ground_state": {"method": "r²SCAN+rVV10", "program": "dft", "energy_above_hull_meV_per_atom": 0, "magnetic_order": "none"}, "notes_on_the_results": {"notes": ["Every transition is moved up by 0.35 eV, which without the coupling would make the least direct gap 0.92 eV, as in HSE06. The coupling narrows r²SCAN's least direct gap by 0.21 eV, to 0.36 eV, which the shift makes 0.71 eV. It narrows r²SCAN's band gap by 0.21 eV, and the same change turns the 0.92 eV in HSE06 into 0.71 eV.", "Up to 8 eV, the mean ε₂, smoothed, has a peak of 13 at 4.3 eV.", "Light of 589 nm lies above the direct gap, so the index there is the real part of a complex one, which we haven't tested and which can change fast with the wavelength. The index doesn't rise from 656 nm to 486, where it is 3.36 and 3.21, so it has no Abbe number.", "Sunlight (AM1.5G) offers 60.1 mA/cm² above the band gap of 0.71 eV, of which a film 500 nm thick on a mirror, with no reflection at its front, absorbs 56.9. With only the radiative loss of a perfect absorber with that gap, a film's efficiency would be 22.7%.", "Without the coupling, by the same functional and shift, absorption would reach 1 per μm at 0.99 eV, which is 0.07 eV above its band gap of 0.92 eV; at 589 nm the absorption would be 13 per μm and the index 3.48; a film's efficiency would be 27.5%.", "HSE06's own gap with the coupling is 0.58 eV, where this spectrum takes 0.71.", "The remaining notes are on the crystal's structure and ground state.", "Learned potentials relaxed some other structures of this formula and put them higher, and DFT didn't calculate them, so one may still be lower."]}, "run_times": {"this_property": ["r²SCAN single point, 2 runs (5 atoms): 2 s (54 k-points) and 2 s (256 k-points) on 4 vCPUs.", "r²SCAN single point with band energies, 2 runs (5 atoms, 256 k-points): 2 s (bands at 2 k-points) and 6 s (bands at 44 k-points) on 4 vCPUs.", "HSE06 single point (5 atoms, 108 k-points): 10 s on 16 vCPUs (AMD EPYC).", "r²SCAN+SOC single point with band energies (5 atoms, 108 k-points, with a search for the band edges): 14 s on 16 vCPUs (Intel Xeon).", "r²SCAN+SOC ground state and band symmetries (5 atoms, 6×6×6 k-mesh): 8 s on 16 vCPUs (AMD EPYC).", "r²SCAN+SOC single point with independent-particle optics (5 atoms, 250 k-points, 6,750-point k-mesh for the optics, 82 empty bands): 5.8 min on 16 vCPUs (AMD EPYC).", "r²SCAN single point with independent-particle optics, 2 runs (5 atoms, 41 empty bands): 34 s (250 k-points, 6,750-point k-mesh for the optics) and 55 s (256 k-points) on 4 vCPUs.", "Together these used 1.8 vCPU-hours."]}}